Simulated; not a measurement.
{"material": "amorphous SiO₂/largely crystalline HfO₂ with an oxide layer of 50% Ce and 50% In", "family": "dipole layers between amorphous silica and largely crystalline hafnia", "design": {"dopant": "Ce", "codopant": "In", "share": 50}, "added_cations_1e14_per_cm2": {"Ce": 3.63, "In": 3.63}, "method": "Learned potentials made this structure. NEP89 quenched the two films, and PET-MAD relaxed them, and then, with every mass set to 25 u, melted the middle of the stack at 5000 K, held it at 3200 K for 4.5 ps, cooled it to 1400 K in 9 ps and then to 100 K, and relaxed it. r²SCAN at 500 eV (PAW, Γ point, dipole correction) then relaxed it for up to 12 steps, towards 0.12 eV/Å. Atoms tagged 0 stayed where the potentials put them, and those tagged 2 moved as one body. The undoped stacks' and crystalline oxides' values were calculated beforehand in the DFT code, with the same PAW files. A threshold shift is the vacuum step of a blank, which is the same stack with a layer of HfO₂, less this stack's.", "check_against_measurements": "This method missed its check: for six elements, differences between mean shifts were 0.32 V off, where 0.25 was allowed and predicting no change gives 0.44. That supports a large change's direction, and not its size. The other quantities are unchecked. No measured shift was compared for Ce. No measured shift was compared for In.", "limits": "There is no silicon channel, gate metal or fixed charge, and the layer was put at the interface by hand. The potentials have no explicit long-range electrostatics. PET-MAD's energies favour large dipoles more than r²SCAN's do, so it probably exaggerates differences between layers. The slab's free faces can set its gap. The melt's height is fixed by an assumed volume for each oxide, which the added thickness mostly repeats.", "note": "This is one small glass. Its step scatters from glass to glass by 0.6 to 1.2 V, depending on the layer, so only the mean of many is a prediction. A state's shares are as the DFT code divides it among the atoms, and another division would give other shares.", "zero_of_the_shifts": "The blank only adds HfO₂ to HfO₂, which should shift nothing, yet its vacuum step lies 0.26 ± 0.05 V from that of the stack with no layer, for an unknown cause. So the zero of these shifts is unsure by about that much, and those from the blank were mostly more negative than the measured ones.", "threshold_shift_of_all_cells_V": {"mean": -0.339, "standard_error": 0.061, "cells": 121, "mean_from_the_stack_with_no_layer": -0.083}, "r2SCAN": {"vacuum_step_hafnia_less_silica_eV": -0.937, "slab_gap_eV": 1.241, "highest_filled_state_shares": {"O": 0.95, "Si": 0.0, "Hf": 0.04, "In": 0.0, "Ce": 0.01}, "lowest_empty_state_shares": {"O": 0.03, "Si": 0.0, "Hf": 0.0, "In": 0.0, "Ce": 0.97}, "threshold_shift_V": -0.353, "largest_force_left_eV_per_angstrom": 0.092, "dopants": {"Ce": {"effective_coordination_number": 4.85, "oxygen_bond_angstrom": 2.208, "share_of_its_oxygens_on_Si": 0.33, "share_of_its_oxygens_on_Hf": 0.56}, "In": {"effective_coordination_number": 4.7, "oxygen_bond_angstrom": 2.107, "share_of_its_oxygens_on_Si": 0.39, "share_of_its_oxygens_on_Hf": 0.5}}, "Si_O_Si_bridges": 43, "oxygens_on_one_Si": 10, "O_O_bonds": 0}, "structure_from_the_learned_potentials": {"cell_angstrom": [10.5, 10.5, 29.0], "elements": "O Si O Si O O O Si Si Si Si O O O O O O O Si O O O O O O O O Si Si O O O Si Si Si Si O O O O O Si O Si Si O O Si O O O Si Si Si O O Si O O O O O O O O O O Si Si O O Si O O O Hf Hf O O O O Hf Hf O O Hf O O O Hf Hf O Hf O O O O O O Hf Hf Hf O Hf Hf O O O O O O O O O Hf Hf Hf O O O O Hf Hf O O O Hf O O Hf O Hf Hf O Hf O O O O Hf O O O O O O O O O In In O Ce O Ce O In O Ce O O O Ce In O O", "tags": "0001110010001000011100110010001011000011000011100001111111001111101111101221112211222212211111211122221112111111111222212222221111212121221222221111111111111111111111", "positions_angstrom": [[5.39, 8.342, 5.664], [2.246, 3.444, 5.748], [2.34, 6.485, 7.732], [2.412, 9.276, 11.274], [9.032, 5.627, 10.2], [7.815, 0.648, 16.113], [1.194, 2.421, 5.03], [0.856, 8.887, 6.247], [7.665, 4.904, 9.851], [4.861, 2.137, 6.363], [2.404, 6.354, 6.103], [0.125, 1.775, 7.356], [9.667, 9.062, 10.081], [1.341, 10.381, 5.809], [5.27, 7.155, 7.98], [6.27, 3.005, 6.375], [5.158, 4.375, 8.223], [3.99, 2.775, 10.315], [2.68, 1.86, 10.678], [1.505, 6.232, 18.344], [3.773, 2.955, 5.456], [7.704, 4.504, 8.258], [6.576, 1.74, 12.127], [4.94, 6.64, 12.375], [3.962, 6.274, 5.734], [1.108, 8.76, 7.844], [2.399, 8.301, 9.964], [6.443, 4.4, 7.227], [5.823, 9.786, 6.278], [7.312, 9.922, 5.689], [7.299, 10.131, 10.117], [1.628, 7.661, 5.508], [4.492, 5.198, 13.016], [6.982, 3.289, 12.435], [0.986, 2.712, 8.336], [5.941, 8.342, 8.835], [6.418, 5.698, 6.235], [5.719, 9.681, 7.907], [9.68, 0.998, 11.158], [0.94, 9.604, 11.844], [4.353, 1.982, 7.914], [0.433, 1.247, 5.852], [5.031, 0.62, 5.804], [8.786, 10.09, 6.242], [9.892, 9.928, 11.474], [5.483, 8.241, 10.398], [3.391, 8.903, 12.519], [1.553, 7.498, 8.746], [9.752, 8.802, 5.979], [9.444, 0.815, 5.39], [1.853, 4.984, 5.413], [1.699, 3.979, 12.543], [0.044, 5.119, 10.073], [6.116, 7.035, 11.328], [8.921, 9.434, 12.7], [3.129, 0.288, 10.895], [7.742, 8.498, 13.33], [6.445, 2.365, 9.287], [0.121, 3.906, 8.983], [8.699, 10.322, 7.857], [7.564, 8.032, 8.723], [6.413, 5.808, 10.312], [9.895, 1.944, 15.274], [0.673, 6.496, 9.578], [1.626, 1.814, 9.484], [2.088, 3.343, 7.347], [0.673, 4.614, 11.453], [8.366, 9.375, 9.172], [4.997, 2.92, 9.027], [7.726, 3.705, 11.006], [3.089, 4.815, 12.366], [5.295, 6.881, 6.378], [1.153, 4.066, 14.014], [7.878, 0.655, 23.965], [7.549, 9.405, 22.152], [5.464, 5.665, 19.567], [7.862, 2.679, 15.438], [1.001, 7.781, 20.433], [10.318, 0.66, 23.914], [5.021, 9.412, 21.956], [4.352, 5.395, 17.83], [2.487, 4.436, 18.38], [1.187, 4.155, 22.441], [2.626, 4.154, 23.967], [5.068, 7.66, 23.914], [9.023, 5.906, 23.541], [9.155, 4.494, 19.568], [7.877, 4.155, 23.97], [2.3, 2.405, 22.153], [10.29, 2.618, 19.49], [0.876, 7.701, 16.862], [9.635, 6.604, 17.03], [8.714, 4.863, 17.615], [8.743, 1.427, 19.846], [2.627, 0.654, 23.967], [3.791, 4.457, 19.983], [1.1, 4.185, 20.229], [2.836, 3.473, 16.573], [7.55, 2.407, 22.154], [3.772, 5.905, 23.542], [3.773, 9.404, 23.541], [6.437, 4.157, 22.442], [8.354, 2.841, 17.503], [10.174, 9.249, 19.81], [9.819, 0.278, 16.456], [2.299, 9.405, 22.152], [4.386, 5.564, 14.576], [0.987, 9.172, 18.219], [0.318, 3.98, 17.658], [7.756, 4.718, 15.828], [5.949, 0.715, 20.321], [2.465, 7.601, 15.682], [6.971, 5.905, 18.083], [0.844, 0.623, 20.251], [4.642, 2.599, 19.924], [1.186, 0.656, 22.442], [9.023, 2.406, 23.542], [10.318, 4.161, 23.911], [10.272, 2.412, 21.957], [5.921, 7.533, 20.268], [7.878, 7.655, 23.966], [1.187, 7.656, 22.439], [9.023, 9.405, 23.541], [2.627, 7.654, 23.965], [10.271, 9.415, 21.955], [10.271, 5.914, 21.956], [5.226, 9.364, 19.827], [0.367, 1.382, 17.821], [5.337, 2.095, 18.122], [0.029, 6.064, 19.869], [2.3, 5.904, 22.152], [2.16, 0.435, 18.491], [6.437, 7.656, 22.441], [2.799, 2.299, 19.09], [6.436, 0.655, 22.44], [2.886, 0.464, 16.675], [7.55, 5.905, 22.155], [10.318, 7.66, 23.912], [9.15, 7.53, 19.545], [3.772, 2.404, 23.543], [5.022, 2.411, 21.958], [5.067, 4.16, 23.914], [5.068, 0.657, 23.913], [5.021, 5.914, 21.957], [3.437, 9.719, 19.384], [5.66, 7.443, 16.027], [8.937, 9.824, 18.123], [6.238, 9.184, 13.449], [6.257, 3.979, 20.253], [7.898, 1.552, 10.387], [5.662, 5.126, 16.209], [8.065, 8.005, 14.824], [4.178, 8.0, 14.675], [10.418, 9.074, 15.756], [7.31, 1.051, 18.41], [6.28, 9.451, 18.123], [4.237, 1.873, 16.151], [8.076, 3.29, 13.559], [5.035, 0.186, 12.49], [5.651, 4.143, 12.672], [5.83, 3.019, 15.578], [4.407, 0.765, 14.23], [7.665, 8.063, 16.949], [0.949, 3.156, 15.81], [2.076, 2.447, 12.049], [7.456, 7.357, 12.167]]}, "structure_after_r2SCAN": {"cell_angstrom": [10.5, 10.5, 29.0], "elements": "O Si O Si O O O Si Si Si Si O O O O O O O Si O O O O O O O O Si Si O O O Si Si Si Si O O O O O Si O Si Si O O Si O O O Si Si Si O O Si O O O O O O O O O O Si Si O O Si O O O Hf Hf O O O O Hf Hf O O Hf O O O Hf Hf O Hf O O O O O O Hf Hf Hf O Hf Hf O O O O O O O O O Hf Hf Hf O O O O Hf Hf O O O Hf O O Hf O Hf Hf O Hf O O O O Hf O O O O O O O O O In In O Ce O Ce O In O Ce O O O Ce In O O", "tags": "0001110010001000011100110010001011000011000011100001111111001111101111101221112211222212211111211122221112111111111222212222221111212121221222221111111111111111111111", "positions_angstrom": [[5.39, 8.342, 5.664], [2.246, 3.444, 5.748], [2.34, 6.485, 7.732], [2.473, 9.263, 11.26], [9.062, 5.663, 10.202], [8.04, 0.586, 15.793], [1.194, 2.421, 5.03], [0.856, 8.887, 6.247], [7.707, 4.946, 9.821], [4.861, 2.137, 6.363], [2.404, 6.354, 6.103], [0.125, 1.775, 7.356], [9.681, 9.039, 10.065], [1.341, 10.381, 5.809], [5.27, 7.155, 7.98], [6.27, 3.005, 6.375], [5.158, 4.375, 8.223], [4.045, 2.732, 10.326], [2.708, 1.851, 10.671], [1.822, 6.097, 18.096], [3.773, 2.955, 5.456], [7.704, 4.504, 8.258], [6.775, 1.712, 12.074], [5.026, 6.622, 12.352], [3.962, 6.274, 5.734], [1.108, 8.76, 7.844], [2.435, 8.29, 9.945], [6.443, 4.4, 7.227], [5.823, 9.786, 6.278], [7.312, 9.922, 5.689], [7.329, 10.153, 10.13], [1.628, 7.661, 5.508], [4.583, 5.14, 12.924], [7.101, 3.28, 12.34], [0.986, 2.712, 8.336], [5.941, 8.342, 8.835], [6.418, 5.698, 6.235], [5.719, 9.681, 7.907], [9.781, 0.997, 11.049], [0.994, 9.583, 11.821], [4.353, 1.982, 7.914], [0.433, 1.247, 5.852], [5.031, 0.62, 5.804], [8.786, 10.09, 6.242], [9.96, 9.938, 11.425], [5.526, 8.27, 10.413], [3.503, 8.889, 12.456], [1.553, 7.498, 8.746], [9.752, 8.802, 5.979], [9.444, 0.815, 5.39], [1.853, 4.984, 5.413], [1.766, 3.995, 12.497], [0.064, 5.125, 10.07], [6.195, 7.057, 11.322], [8.968, 9.511, 12.659], [3.16, 0.275, 10.853], [7.854, 8.525, 13.329], [6.454, 2.29, 9.24], [0.121, 3.906, 8.983], [8.699, 10.322, 7.857], [7.564, 8.038, 8.724], [6.462, 5.852, 10.285], [10.148, 1.797, 14.926], [0.676, 6.501, 9.569], [1.666, 1.826, 9.467], [2.088, 3.343, 7.347], [0.725, 4.642, 11.434], [8.375, 9.372, 9.174], [5.023, 2.904, 9.022], [7.772, 3.69, 10.877], [3.176, 4.79, 12.265], [5.295, 6.881, 6.378], [1.261, 4.125, 13.98], [8.198, 0.554, 23.655], [7.87, 9.304, 21.842], [5.706, 5.539, 19.364], [8.167, 2.586, 15.182], [1.247, 7.694, 20.128], [10.639, 0.559, 23.604], [5.341, 9.31, 21.646], [4.645, 5.234, 17.614], [2.771, 4.288, 18.159], [1.508, 4.054, 22.131], [2.947, 4.053, 23.657], [5.388, 7.558, 23.604], [9.344, 5.804, 23.231], [9.443, 4.294, 19.395], [8.198, 4.054, 23.66], [2.621, 2.304, 21.843], [10.597, 2.4, 19.252], [1.133, 7.575, 16.64], [9.93, 6.432, 16.947], [9.023, 4.645, 17.463], [9.238, 0.89, 19.522], [2.948, 0.553, 23.657], [4.067, 4.291, 19.759], [1.407, 4.057, 19.926], [3.111, 3.278, 16.331], [7.87, 2.305, 21.844], [4.093, 5.803, 23.232], [4.093, 9.302, 23.231], [6.758, 4.055, 22.132], [8.72, 2.631, 17.294], [10.388, 9.263, 19.512], [10.076, 0.077, 16.047], [2.62, 9.304, 21.842], [4.523, 5.458, 14.486], [1.232, 9.066, 17.948], [0.601, 3.798, 17.465], [8.033, 4.593, 15.702], [6.242, 0.606, 19.99], [2.776, 7.392, 15.566], [7.288, 5.76, 17.936], [1.252, 0.558, 19.932], [4.981, 2.459, 19.619], [1.507, 0.554, 22.132], [9.344, 2.304, 23.232], [10.639, 4.059, 23.601], [10.593, 2.311, 21.647], [6.222, 7.441, 19.948], [8.199, 7.554, 23.656], [1.508, 7.554, 22.129], [9.343, 9.304, 23.231], [2.948, 7.552, 23.655], [10.592, 9.313, 21.645], [10.592, 5.813, 21.646], [5.474, 9.249, 19.562], [0.706, 1.179, 17.391], [5.724, 2.009, 17.804], [0.303, 6.007, 19.572], [2.62, 5.803, 21.842], [2.5, 0.27, 18.131], [6.758, 7.554, 22.131], [3.16, 2.11, 18.771], [6.757, 0.553, 22.13], [3.445, 0.166, 16.396], [7.871, 5.803, 21.845], [10.639, 7.559, 23.602], [9.382, 7.518, 19.305], [4.093, 2.303, 23.233], [5.343, 2.31, 21.648], [5.388, 4.058, 23.604], [5.389, 0.556, 23.603], [5.342, 5.813, 21.647], [3.69, 9.512, 19.083], [5.943, 7.241, 15.855], [9.183, 9.596, 17.649], [6.332, 9.174, 13.471], [6.559, 3.862, 19.955], [8.02, 1.583, 10.257], [5.922, 4.973, 15.99], [8.308, 8.049, 14.789], [4.431, 7.931, 14.59], [10.895, 8.952, 15.392], [7.6, 0.848, 18.066], [6.535, 9.336, 17.855], [4.556, 1.765, 15.849], [8.284, 3.372, 13.362], [5.244, 0.128, 12.193], [5.75, 4.114, 12.524], [6.126, 2.92, 15.256], [4.527, 0.94, 13.775], [7.892, 7.794, 16.952], [1.203, 2.944, 15.633], [2.082, 2.448, 12.022], [7.533, 7.391, 12.156]]}, "run_times": ["melt and quench of 2 cells with the learned potential PET-MAD, 64 runs (166 atoms): 2,064 to 6,425 s each on 4 vCPUs (AMD EPYC, Intel Xeon).", "r²SCAN relaxation, 127 runs (166 atoms): 439 to 4,465 s each on 16 vCPUs (AMD EPYC, Intel Xeon).", "HSE06 single point, 4 runs (166 atoms): 802 to 1,595 s each on 16 vCPUs (AMD EPYC, Intel Xeon).", "r²SCAN relaxation, with no result as it passed its time limit: 21,604 s on 16 vCPUs (AMD EPYC)."]}